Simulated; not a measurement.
{"step": "cyclo[CH(O)CHCH2CH2CHCH]* + O* → cyclo[CH(O)CHCH2CHCHCH]* + OH*", "face": "Ir(211)", "about": "Part of a network of reactions for the thermal atomic layer deposition of Ir on itself. The slab was cut from the crystal at rev-vdW-DF2's lattice (a = 3.859 Å), and is 8.5 Å thick, with its lowest 50% of atoms held. It has (111) terraces three atoms wide, between (100) steps. In rev-vdW-DF2's tests of this slab with Cl, CO and an adatom, a finer k-mesh than the energies' moved an energy of adsorption by up to 0.008 eV (0.4%), a wider cell (where the site was the same) by 0.009 eV (0.5%), and more held layers by 0.02 eV (1.2%), where the percentages are of those energies' mean size.", "method": "Plane-wave PAW DFT in our DFT code. rev-vdW-DF2 made the structures and vibrations, from starts that learned potentials proposed, and r²SCAN+rVV10, optB88-vdW and RPBE are single points on those structures. optB88-vdW is close kin to rev-vdW-DF2, so their agreement shows little, and RPBE has no dispersion, so it binds large fragments too weakly. A star marks what is adsorbed. Each fragment is alone in its cell on a clean face, where a film that grows is crowded and rough. Energies are electronic, with no zero-point energy unless they say so. The slab is Ir72, with its lowest 36 atoms held, in a cell of 1.09 nm² by 25 Å, with a dipole correction. Its k-mesh is 2×2 shifted for structures and 3×3 shifted for energies, which are extrapolated from a Gaussian smearing of 0.2 eV. Each energy had a search for lower electronic states. rev-vdW-DF2's also tested for a magnet, and the other methods have spin only where it found one. Wavenumbers are with the slab held still, so by the reduced mass the stretch of a bond to one of its atoms is too low, by up to about half where that atom is much the lighter. Reactants and products are each at their lowest found, and apart, from runs that aren't among those timed here. Atoms count as bonded within 1.22 times the sum of their covalent radii plus 0.1 Å, and hollows of different stacking aren't told apart.", "search": "The learned potential PET-MAD began 18 scans and 40 guesses with the bonds half made, and refined the lowest, which it also tried at 24 other places. Another learned potential climbed from 32 copies of the lowest tops. DFT tried 4 of the lowest paths, and a lower one may exist. Moves between sites and conformers are taken to be faster than the step. One calculator jumped between all these structures, which is the likely cause of any warning on its trajectory's energy.", "known_errors": ["Against 15 barriers of small molecules on Ru, Rh, Ir and NiAl, derived from measurements (three are those of functionals that match molecular beams, one of them RPBE), the mean absolute error was 0.41 eV (46% of the mean size) in rev-vdW-DF2, 0.50 (55%) in r²SCAN+rVV10, 0.35 (39%) in optB88-vdW and 0.16 (18%) in RPBE. On average rev-vdW-DF2 put the 7 from the gas 0.56 eV (77%) too low, the 5 splittings on the surface 0.29 eV (31%) too low and the 3 recombinations 0.28 eV (22%) too high. In rev-vdW-DF2, 29 differences between them of over 0.2 eV (0.87 on average) were 58% off, and 86% had the right sign. So rev-vdW-DF2 missed our pass mark (0.2 eV and 25%, with differences under 50% off and 85% right in sign). RPBE met it. Trends between faces are barely tested. No measured case had a halogen, a precursor or a large ligand, or was on Mo or a silicide.", "A random 162 steps were searched again on PET-MAD alone, about three times as hard and from another seed. In rev-vdW-DF2 its top was over 0.1 eV lower (about 14% of a typical barrier) in 24, and that much higher in 11. Only 10 of the lower ones were converged saddles that lead to the products, and those were at most 0.5 eV lower.", "As a test of the program alone, VASP made r²SCAN+rVV10 single points on the same structures for 1099 steps of smaller fragments without spin. Its barriers differed from our DFT code's by a mean 0.004 eV (0.6% of their mean size), and by at most 0.03."], "outcome": "The top is a saddle that was converged on DFT's forces, with a negative curvature along its mode. DFT relaxations from its two sides gave the structures before and after it. Those could stop at 0.05 eV/Å, so either may be a shelf and no true minimum.", "top_above_the_reactants_eV": {"rev-vdW-DF2": 1.39, "r²SCAN+rVV10": 1.35, "optB88-vdW": 1.5, "RPBE": 1.71, "range": "0.36 eV, 24% of their mean size (0.15 eV without RPBE)"}, "reaction_energy_eV": {"rev-vdW-DF2": -0.47, "r²SCAN+rVV10": -0.58, "optB88-vdW": -0.38, "RPBE": -0.15, "range": "0.43 eV, 109% of their mean size (0.20 eV without RPBE)", "signs": "agree"}, "rates": {"about": "By transition-state theory, at kT/h over the highest in free energy of the top and the two sides, with no tunnelling, diffusion or count of equivalent paths. Where two fragments meet, a constant is per site, and is to be multiplied by both coverages. The adsorbate's atoms vibrate harmonically on a rigid slab, with imaginary modes and those under 50 cm⁻¹ raised to that, which understates the entropy of what is loosely bound.", "°C": [200, 300, 400], "forward": {"rev-vdW-DF2_zero_point_change_to_the_top_eV": -0.16, "rev-vdW-DF2_prefactor_over_the_top_at_300_°C_per_s": "3.7e+12", "log10_rate_constant_per_s": {"rev-vdW-DF2": [-0.5, 1.8, 3.5], "r²SCAN+rVV10": [-0.1, 2.1, 3.7], "optB88-vdW": [-1.7, 0.8, 2.6], "RPBE": [-3.9, -1.0, 1.1], "range": [3.8, 3.1, 2.6], "range_without_RPBE": [1.6, 1.3, 1.1]}}, "backward": {"rev-vdW-DF2_zero_point_change_to_the_top_eV": -0.13, "rev-vdW-DF2_prefactor_over_the_top_at_300_°C_per_s": "5.8e+12", "log10_rate_constant_per_s": {"rev-vdW-DF2": [-5.7, -2.4, -0.2], "r²SCAN+rVV10": [-6.4, -3.0, -0.7], "optB88-vdW": [-6.0, -2.7, -0.4], "RPBE": [-5.6, -2.4, -0.1], "range": [0.8, 0.6, 0.6], "range_without_RPBE": [0.7, 0.6, 0.5]}}}, "in_rev-vdW-DF2": {"apart": {"cyclo[CH(O)CHCH2CH2CHCH]*": "O to 1 Ir; C to 1 Ir (×3)", "O*": "O to 2 Ir", "OH*": "O to 2 Ir", "cyclo[CH(O)CHCH2CHCHCH]*": "O to 1 Ir; C to 1 Ir (×4)"}, "along_the_path": {"before": {"eV_against_the_top_on_the_structures_mesh": -0.74, "parting_C8–H10_Å": 1.1, "forming_H10–O16_Å": 2.28, "bonded": "O to 1 Ir; C to 1 Ir (×3); O to 2 Ir"}, "top": {"eV_against_the_top_on_the_structures_mesh": 0.0, "parting_C8–H10_Å": 1.35, "forming_H10–O16_Å": 1.35, "bonded": "O to 1 Ir; C to 1 Ir (×4); H to 1 Ir; O to 2 Ir"}, "after": {"eV_against_the_top_on_the_structures_mesh": -1.3, "parting_C8–H10_Å": 2.55, "forming_H10–O16_Å": 0.98, "bonded": "O to 1 Ir; C to 1 Ir (×4); O to 2 Ir"}}, "at_the_top": {"bonds_to_the_slab_Å": {"O1–Ir(s)": [2.0], "C4–Ir(s)": [2.15], "C6–Ir(s)": [2.21], "C8–Ir(s)": [2.32], "H10–Ir(s)": [1.83], "C14–Ir(s)": [2.15], "O16–Ir(s)": [1.9, 2.18]}, "own_bonds_Å": {"O1–C2": 1.41, "C2–C4": 1.52, "C4–C6": 1.43, "C6–C8": 1.5, "C8–H10": 1.35, "C8–C11": 1.53, "C2–C14": 1.54, "C11–C14": 1.52}, "bader_charge_e": -1.12, "bader_charges_e": {"O1": -0.92, "C2": 0.54, "C4": -0.1, "C6": -0.08, "C8": -0.21, "C11": 0.05, "C14": -0.11, "O16": -0.84}, "work_function_eV": {"clean": 5.53, "with_it": 4.65}, "d_band_centre_of_the_bonded_atoms_when_clean_eV": -2.05, "largest_move_of_a_slab_atom_Å": 0.16, "wavenumbers_cm-1": "1262i 111 136 137 178 272 302 338 369 410 451 479 487 515 556 658 665 760 787 819 840 860 914 918 960 1014 1017 1035 1052 1063 1105 1166 1199 1243 1253 1275 1288 1320 1383 1413 1582 2806 2835 2856 2941 2948 2997 3057", "structure_Å": "O1 0.00 0.00 1.22; C2 -0.48 1.09 1.97; H3 -0.65 0.68 3.00; C4 0.57 2.19 2.05; H5 1.53 1.87 2.48; C6 0.21 3.56 2.15; H7 0.94 4.28 2.54; C8 -1.23 3.96 2.27; H9 -1.31 4.61 3.18; H10 -1.78 5.12 1.85; C11 -2.23 2.80 2.35; H12 -3.25 3.15 2.11; H13 -2.27 2.44 3.40; C14 -1.82 1.64 1.46; H15 -2.57 0.84 1.50; O16 -2.19 6.32 1.38; Ir(s) 0.44 0.46 -0.67; Ir(s) 0.78 3.02 0.08; Ir(s) -1.31 4.78 0.11; Ir(s) -1.70 2.19 -0.61; Ir(s) -3.57 6.57 0.09"}}, "run_times": ["a search for a fragment's poses with the learned potential PET-MAD (87 atoms): 590 s on 16 vCPUs (AMD EPYC).", "a search for a step's saddles with the learned potential PET-MAD (88 atoms): 1,484 s on 16 vCPUs (Intel Xeon).", "rev-vdW-DF2 search for a saddle and its ends in our DFT code, with the learned potential PET-MAD choosing the steps, 2 runs (88 atoms): 561 to 1,035 s each on 16 vCPUs (AMD EPYC, Intel Xeon).", "rev-vdW-DF2 relaxation of a slab in our DFT code (72 atoms): 37 s on 16 vCPUs (AMD EPYC).", "rev-vdW-DF2 single point on a slab in our DFT code, with a search for lower electronic states, 3 runs (72 to 88 atoms): 23 to 1,171 s each on 16 vCPUs (AMD EPYC, Intel Xeon).", "r²SCAN+rVV10 single point on a slab in our DFT code, with a search for lower electronic states, 2 runs (72 to 88 atoms): 120 to 192 s each on 16 vCPUs (AMD EPYC).", "optB88-vdW single point on a slab in our DFT code, with a search for lower electronic states, 2 runs (72 to 88 atoms): 48 to 202 s each on 16 vCPUs (AMD EPYC, Intel Xeon).", "RPBE single point on a slab in our DFT code, with a search for lower electronic states, 2 runs (72 to 88 atoms): 37 to 57 s each on 16 vCPUs (AMD EPYC).", "searches for saddles and their ends with a learned potential, and not DFT (88 atoms): 15 s on one shared H100.", "rev-vdW-DF2 force constants of an adsorbate by finite differences in our DFT code, 3 runs (88 atoms): 513 to 1,245 s each on 16 vCPUs (AMD EPYC, Intel Xeon)."]}